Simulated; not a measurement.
{"formula": "K3Ac2InS6", "space_group": "C2/m", "property": "spin–orbit splittings at the band edges", "method": {"name": "r²SCAN with spin–orbit coupling", "program": "dft", "known_error": "In our tests on 11 semiconductors with no atom heavier than tellurium, r²SCAN's split-off energies were typically 5% under the measured ones (in Carrier and Wei, arXiv:cond-mat/0403409), while its gaps are usually too narrow, and its spin splittings have had only one test against measurement (Sakano et al., arXiv:1205.3005)."}, "notes": ["The bands, and so the gap, were made self-consistent with spin–orbit coupling, with no atom moved.", "The crystal has an inversion, which with time reversal keeps every level twofold, so no band's spins are split.", "The remaining notes are on the crystal's structure and ground state.", "The gap in r²SCAN+rVV10 is typically 20 to 30% too narrow, by our tests."], "values": {"r²SCAN_gap_without_the_coupling_eV": 2.46, "r²SCAN_gap_with_the_coupling_eV": 2.38, "valence_top_at": "Γ", "conduction_bottom_at": "Γ", "valence_spin_splitting_meV": 0, "valence_spin_splitting_coefficient_α_eV_Å": 0, "conduction_spin_splitting_meV": 0, "conduction_spin_splitting_coefficient_α_eV_Å": 0}, "structure": {"cell": {"a": 7.322, "b": 12.692, "c": 7.745, "beta": 108.45}, "sites": [["K", "2a", 0, 0, 0], ["K", "4g", 0, 0.3329, 0], ["In", "2d", 0, 0.5, 0.5], ["Ac", "4h", 0, 0.1667, 0.5], ["S", "4i", 0.2651, 0, 0.7103], ["S", "8j", 0.2245, 0.3463, 0.7127]], "relaxed_in": "r²SCAN+rVV10", "starting_structure": "a calculated one from the Alexandria database"}, "ground_state": {"method": "r²SCAN+rVV10", "program": "dft", "energy_above_hull_meV_per_atom": 60, "magnetic_order": "none"}, "notes_on_the_results": {"notes": ["Without the coupling, neither edge is a threefold level that lies clear of the other bands, so no split-off energy is given."]}, "run_times": {"this_property": ["r²SCAN single point, 2 runs (12 atoms): 15 s (30 k-points) and 38 s (5×5×5 k-mesh) on 4 vCPUs (Intel Xeon).", "r²SCAN single point with band energies (12 atoms, 30 k-points, bands at 76 k-points): 10 s on 16 vCPUs (Intel Xeon).", "r²SCAN single point with band energies (12 atoms, 30 k-points, bands at 5 k-points): 18 s on 4 vCPUs (Intel Xeon).", "r²SCAN+SOC single point with band energies (12 atoms, 30 k-points, with a search for the band edges over many further k-points): 8.8 min on 16 vCPUs (Intel Xeon).", "Together these used 2.5 vCPU-hours."]}}